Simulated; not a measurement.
{"formula": "K3TaF8", "space_group": "P6_3mc", "property": "infrared spectrum", "method": {"name": "r²SCAN, from the harmonic vibrations at Γ and the Born charges", "program": "dft", "known_error": "In our tests of r²SCAN on 200 measured infrared and Raman lines of 41 crystals, half of the frequencies were within 1.6% and nine in ten within 7%, soft ones worst, but no intensity was compared with a measurement."}, "notes": ["By symmetry, the optical modes are 12E2, seen in Raman spectra alone; 8A1 + 11E1, seen in both Raman and infrared spectra; and 3A2 + 9B1 + 3B2, seen in neither.", "Only a few kinds of bond are examined in naming a mode's motion, so it may also stretch others.", "The lines are at their harmonic, transverse frequencies. Stability away from Γ wasn't calculated. Intensities are areas, averaged over directions and for a mole of the formula as it's written. A relative one has the largest as 100, and is null where symmetry forbids the line. Brackets give the direction of the field that is absorbed. Only the main shares of the kinetic energy are given.", "The values leave out spin–orbit coupling.", "The remaining notes are on the crystal's structure and ground state.", "The gap of a halide in r²SCAN is typically 25 to 35% too narrow, by our tests."], "values": {"infrared_active_lines": 19, "strongest_line_cm-1": 542, "its_intensity_km_per_mol": 650, "total_intensity_km_per_mol": 2479, "highest_polar_longitudinal_frequency_cm-1": 634, "lines": [{"frequency_cm-1": 48, "symmetry": "E2", "relative_intensity": null, "raman_active": true, "kinetic_energy": "F 67%, Ta 26%"}, {"frequency_cm-1": 53, "symmetry": "B1", "relative_intensity": null, "raman_active": false, "kinetic_energy": "Ta 58%, F 38%", "motion": "shifts TaF₇ groups"}, {"frequency_cm-1": 58, "symmetry": "A2", "relative_intensity": null, "raman_active": false, "kinetic_energy": "K 51%, F 49%"}, {"frequency_cm-1": 67, "symmetry": "B2", "relative_intensity": null, "raman_active": false, "kinetic_energy": "F 69%, K 31%", "motion": "turns TaF₇ groups"}, {"frequency_cm-1": 67, "symmetry": "E2", "relative_intensity": null, "raman_active": true, "kinetic_energy": "F 53%, Ta 29%, K 18%"}, {"frequency_cm-1": 83, "symmetry": "E1 (⊥ c)", "relative_intensity": 5, "raman_active": true, "kinetic_energy": "F 75%, K 22%", "motion": "turns TaF₇ groups"}, {"frequency_cm-1": 96, "symmetry": "E2", "relative_intensity": null, "raman_active": true, "kinetic_energy": "K 70%, F 25%"}, {"frequency_cm-1": 98, "symmetry": "A1 (∥ c)", "relative_intensity": 7, "raman_active": true, "kinetic_energy": "K 53%, F 30%, Ta 17%"}, {"frequency_cm-1": 100, "symmetry": "E1 (⊥ c)", "relative_intensity": 2, "raman_active": true, "kinetic_energy": "F 51%, K 43%"}, {"frequency_cm-1": 110, "symmetry": "E1 (⊥ c)", "relative_intensity": 0, "raman_active": true, "kinetic_energy": "K 79%, F 18%"}, {"frequency_cm-1": 123, "symmetry": "E1 (⊥ c)", "relative_intensity": 2, "raman_active": true, "kinetic_energy": "F 51%, K 48%"}, {"frequency_cm-1": 127, "symmetry": "E2", "relative_intensity": null, "raman_active": true, "kinetic_energy": "K 56%, F 44%"}, {"frequency_cm-1": 135, "symmetry": "E2", "relative_intensity": null, "raman_active": true, "kinetic_energy": "K 59%, F 40%"}, {"frequency_cm-1": 142, "symmetry": "B1", "relative_intensity": null, "raman_active": false, "kinetic_energy": "K 99%"}, {"frequency_cm-1": 159, "symmetry": "B1", "relative_intensity": null, "raman_active": false, "kinetic_energy": "K 95%"}, {"frequency_cm-1": 160, "symmetry": "B2", "relative_intensity": null, "raman_active": false, "kinetic_energy": "K 66%, F 34%"}, {"frequency_cm-1": 162, "symmetry": "E2", "relative_intensity": null, "raman_active": true, "kinetic_energy": "F 87%"}, {"frequency_cm-1": 162, "symmetry": "A1 (∥ c)", "relative_intensity": 19, "raman_active": true, "kinetic_energy": "F 62%, K 37%"}, {"frequency_cm-1": 164, "symmetry": "E1 (⊥ c)", "relative_intensity": 4, "raman_active": true, "kinetic_energy": "K 64%, F 31%"}, {"frequency_cm-1": 170, "symmetry": "E2", "relative_intensity": null, "raman_active": true, "kinetic_energy": "K 73%, F 24%"}, {"frequency_cm-1": 171, "symmetry": "A2", "relative_intensity": null, "raman_active": false, "kinetic_energy": "F 54%, K 46%"}, {"frequency_cm-1": 175, "symmetry": "A1 (∥ c)", "relative_intensity": 6, "raman_active": true, "kinetic_energy": "K 82%, F 18%"}, {"frequency_cm-1": 195, "symmetry": "E1 (⊥ c)", "relative_intensity": 67, "raman_active": true, "kinetic_energy": "F 83%, K 16%"}, {"frequency_cm-1": 244, "symmetry": "B1", "relative_intensity": null, "raman_active": false, "kinetic_energy": "F 99%"}, {"frequency_cm-1": 264, "symmetry": "A2", "relative_intensity": null, "raman_active": false, "kinetic_energy": "F 97%", "motion": "bends TaF₇ groups"}, {"frequency_cm-1": 276, "symmetry": "B2", "relative_intensity": null, "raman_active": false, "kinetic_energy": "F 97%", "motion": "bends TaF₇ groups"}, {"frequency_cm-1": 278, "symmetry": "E1 (⊥ c)", "relative_intensity": 42, "raman_active": true, "kinetic_energy": "F 78%, Ta 22%", "motion": "bends TaF₇ groups"}, {"frequency_cm-1": 282, "symmetry": "A1 (∥ c)", "relative_intensity": 15, "raman_active": true, "kinetic_energy": "F 80%, Ta 20%", "motion": "bends TaF₇ groups"}, {"frequency_cm-1": 287, "symmetry": "E2", "relative_intensity": null, "raman_active": true, "kinetic_energy": "F 97%", "motion": "bends TaF₇ groups"}, {"frequency_cm-1": 290, "symmetry": "B1", "relative_intensity": null, "raman_active": false, "kinetic_energy": "F 79%, Ta 20%", "motion": "bends TaF₇ groups"}, {"frequency_cm-1": 303, "symmetry": "E2", "relative_intensity": null, "raman_active": true, "kinetic_energy": "F 80%, Ta 19%", "motion": "bends TaF₇ groups"}, {"frequency_cm-1": 311, "symmetry": "E1 (⊥ c)", "relative_intensity": 1, "raman_active": true, "kinetic_energy": "F 94%", "motion": "bends TaF₇ groups"}, {"frequency_cm-1": 312, "symmetry": "A1 (∥ c)", "relative_intensity": 11, "raman_active": true, "kinetic_energy": "F 91%", "motion": "bends TaF₇ groups"}, {"frequency_cm-1": 328, "symmetry": "B1", "relative_intensity": null, "raman_active": false, "kinetic_energy": "F 95%", "motion": "bends TaF₇ groups"}, {"frequency_cm-1": 375, "symmetry": "E2", "relative_intensity": null, "raman_active": true, "kinetic_energy": "F 100%", "motion": "bends TaF₇ groups"}, {"frequency_cm-1": 379, "symmetry": "E1 (⊥ c)", "relative_intensity": 0, "raman_active": true, "kinetic_energy": "F 100%", "motion": "bends TaF₇ groups"}, {"frequency_cm-1": 456, "symmetry": "A1 (∥ c)", "relative_intensity": 4, "raman_active": true, "kinetic_energy": "F 99%", "motion": "stretches Ta–F antisymmetrically"}, {"frequency_cm-1": 462, "symmetry": "B1", "relative_intensity": null, "raman_active": false, "kinetic_energy": "F 100%", "motion": "stretches Ta–F antisymmetrically"}, {"frequency_cm-1": 480, "symmetry": "E1 (⊥ c)", "relative_intensity": 28, "raman_active": true, "kinetic_energy": "F 98%", "motion": "stretches Ta–F antisymmetrically"}, {"frequency_cm-1": 491, "symmetry": "E2", "relative_intensity": null, "raman_active": true, "kinetic_energy": "F 98%", "motion": "stretches Ta–F antisymmetrically"}, {"frequency_cm-1": 506, "symmetry": "A1 (∥ c)", "relative_intensity": 67, "raman_active": true, "kinetic_energy": "F 87%", "motion": "stretches Ta–F antisymmetrically"}, {"frequency_cm-1": 521, "symmetry": "B1", "relative_intensity": null, "raman_active": false, "kinetic_energy": "F 84%, Ta 16%", "motion": "stretches Ta–F antisymmetrically"}, {"frequency_cm-1": 542, "symmetry": "E2", "relative_intensity": null, "raman_active": true, "kinetic_energy": "F 85%", "motion": "stretches Ta–F antisymmetrically"}, {"frequency_cm-1": 542, "symmetry": "E1 (⊥ c)", "relative_intensity": 100, "raman_active": true, "kinetic_energy": "F 89%", "motion": "stretches Ta–F antisymmetrically"}, {"frequency_cm-1": 634, "symmetry": "A1 (∥ c)", "relative_intensity": 0, "raman_active": true, "kinetic_energy": "F 100%", "motion": "stretches Ta–F symmetrically"}, {"frequency_cm-1": 635, "symmetry": "B1", "relative_intensity": null, "raman_active": false, "kinetic_energy": "F 100%", "motion": "stretches Ta–F symmetrically"}]}, "structure": {"cell": {"a": 8.227, "c": 6.242}, "sites": [["K", "6c", 0.1542, 0.8458, 0], ["Ta", "2b", "1/3", "2/3", 0.4953], ["F", "2a", 0, 0, 0.258], ["F", "2b", "1/3", "2/3", 0.8099], ["F", "6c", 0.2008, 0.7992, 0.5733], ["F", "6c", 0.438, 0.562, 0.2889]], "relaxed_in": "r²SCAN", "starting_structure": "a measured one from the Crystallography Open Database"}, "ground_state": {"method": "r²SCAN", "program": "dft", "energy_above_hull_meV_per_atom": 0, "magnetic_order": "none"}, "notes_on_the_results": {"notes": ["The Born charges, as means over directions and each element's atoms, are 1.21 for K, 4.96 for Ta and −1.07 for F. A line's dipole needn't follow from the mean Born charges, since their principal values run from −1.86 to −0.62 for F."]}, "run_times": {"this_property": ["r²SCAN DFPT Γ-point phonons, permittivity and Born charges with their ground state (24 atoms, 36 k-points, further k-points of its own for the field's response): 41 s on 16 vCPUs (AMD EPYC)."]}}